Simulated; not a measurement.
{"formula": "C36H30Cl6Te3", "space_group": "R-3", "property": "Bader charges", "method": {"name": "r²SCAN+rVV10, with Bader's analysis of the density", "program": "our DFT code", "known_error": "In our tests on over 100 crystals, our DFT code's and VASP's mean charges of an element differed by 0.01 e in the median, and by about 0.3 e at most, in perchlorates, where our DFT code's match a calculation with all the electrons."}, "notes": ["Sites are numbered by element in the order of the structure's list, and are given only where an element's atoms differ by 0.05 e or more.", "A Bader charge is not an oxidation state: in a salt it's usually smaller, and in an alloy it also counts how the atoms share the space.", "Our own script averages the atoms' charges, and gives any maximum of the density on a bond between two like atoms of a non-metal or metalloid to those atoms.", "The values leave out spin–orbit coupling.", "The remaining notes are on the crystal's structure and ground state.", "In a crystal of molecules, the gap in r²SCAN+rVV10 was typically 35 to 45% narrower than by G₀W₀ in our tests.", "With spin–orbit coupling a gap in r²SCAN+rVV10 is usually too narrow, so it needn't be nearer the real one than the gap without."], "caution": "The crystal's structure or ground state is in some doubt; see the notes after the results.", "values": {"mean_charges_e": {"C": -0.09, "H": 0.08, "Te": 1.49, "Cl": -0.59}, "charges_of_unlike_sites_e": {"C1": -0.04, "C2": -0.03, "C3": -0.41, "C4": -0.03, "C5": -0.03, "C6": -0.02, "Te1": 1.85, "Te2": 1.31}, "mean_basin_volumes_Å3": {"C": 11.7, "H": 6.6, "Te": 22.5, "Cl": 33.3}}, "structure": {"cell": {"a": 14.14, "c": 15.69}, "sites": [["C", "18f", 0.0053, 0.3935, 0.0894], ["C", "18f", 0.0228, 0.7191, 0.6415], ["C", "18f", 0.0241, 0.1406, 0.3429], ["C", "18f", 0.0382, 0.813, 0.6824], ["C", "18f", 0.0509, 0.5025, 0.1127], ["C", "18f", 0.0849, 0.8971, 0.4063], ["H", "18f", -0.0013, 0.7329, 0.2115], ["H", "18f", 0, 0.8476, 0.4246], ["H", "18f", 0.0131, 0.5263, 0.1619], ["H", "18f", 0.0167, 0.2782, 0.0067], ["H", "18f", 0.0979, 0.8483, 0.7332], ["Te", "3a", 0, 0, 0], ["Te", "6c", 0, 0, 0.2757], ["Cl", "18f", 0.0843, 0.1699, 0.9044]], "relaxed_in": "r²SCAN+rVV10", "starting_structure": "a measured one from the Crystallography Open Database"}, "ground_state": {"method": "r²SCAN+rVV10", "program": "our DFT code", "energy_above_hull_meV_per_atom": 170, "magnetic_order": "none"}, "notes_on_the_results": {"notes": ["The basins leave out 2% of the cell, where the density is under 0.001 electrons per bohr³.", "The remaining notes are on the crystal's structure and ground state.", "The ground state's band edges weren't searched for again with spin–orbit coupling, so its gap with that may be too wide."]}, "run_times": {"this_property": ["Our DFT code, r²SCAN+rVV10 single point with Bader charges (75 atoms, 54 k-points): 44 s on 16 vCPUs (Intel Xeon)."]}}